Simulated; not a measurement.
{"formula": "C22H14N4O4", "space_group": "P-1", "property": "Bader charges", "method": {"name": "r²SCAN+rVV10, with Bader's analysis of the density", "program": "our DFT code", "known_error": "In our tests on over 100 crystals, our DFT code's and VASP's mean charges of an element differed by 0.01 e in the median, and by about 0.3 e at most, in perchlorates, where our DFT code's match a calculation with all the electrons."}, "notes": ["Sites are numbered by element in the order of the structure's list, and are given only where an element's atoms differ by 0.05 e or more.", "A Bader charge is not an oxidation state: in a salt it's usually smaller, and in an alloy it also counts how the atoms share the space.", "Our own script averages the atoms' charges, and gives any maximum of the density on a bond between two like atoms of a non-metal or metalloid to those atoms."], "caution": "The crystal's structure or ground state is in some doubt; see the notes after the results.", "structure": {"cell": {"a": 4.301, "b": 6.616, "c": 16.579, "alpha": 101.43, "beta": 90.5, "gamma": 105.57}, "sites": [["C", "2i", 0.0239, 0.3335, 0.4351], ["C", "2i", 0.0298, 0.9362, 0.162], ["C", "2i", 0.056, 0.1708, 0.3692], ["C", "2i", 0.0842, 0.809, 0.0872], ["C", "2i", 0.0973, 0.4991, 0.5804], ["C", "2i", 0.0973, 0.0362, 0.312], ["C", "2i", 0.1202, 0.3354, 0.5166], ["C", "2i", 0.1406, 0.9002, 0.2387], ["C", "2i", 0.232, 0.6497, 0.0873], ["C", "2i", 0.2858, 0.7362, 0.2376], ["C", "2i", 0.3287, 0.6114, 0.1625], ["H", "2i", 0.0002, 0.8363, 0.0295], ["H", "2i", 0.1756, 0.5008, 0.6428], ["H", "2i", 0.1721, 0.827, 0.7841], ["H", "2i", 0.2223, 0.8897, 0.8888], ["H", "2i", 0.2161, 0.208, 0.529], ["H", "2i", 0.2757, 0.5541, 0.03], ["H", "2i", 0.3669, 0.7055, 0.2947], ["O", "2i", 0.4357, 0.5887, 0.7718], ["O", "2i", 0.4882, 0.667, 0.9059], ["N", "2i", 0.1204, 0.9121, 0.8375], ["N", "2i", 0.4766, 0.4436, 0.1617]], "relaxed_in": "r²SCAN+rVV10", "starting_structure": "a measured one from the Crystallography Open Database"}, "values": {"mean_charges_e": {"C": 0.07, "H": 0.2, "O": -0.54, "N": -0.51}, "charges_of_unlike_sites_e": {"C1": 0.09, "C2": 0.58, "C3": -0.22, "C4": -0.01, "C5": -0.02, "C6": -0.16, "C7": -0.01, "C8": 0.12, "C9": 0.0, "C10": 0.03, "C11": 0.31, "H1": 0.06, "H2": 0.09, "H3": 0.48, "H4": 0.47, "H5": 0.07, "H6": 0.12, "H7": 0.11, "N1": -1.29, "N2": 0.26}, "mean_basin_volumes_Å3": {"C": 10.9, "H": 5.6, "O": 15.5, "N": 10.5}}, "ground_state": {"method": "r²SCAN+rVV10", "program": "our DFT code", "energy_above_hull_meV_per_atom": 414, "magnetic_order": "none"}, "notes_on_the_results": {"notes": ["The basins leave out 5% of the cell, where the density is under 0.001 electrons per bohr³.", "The remaining notes are on the crystal's structure and ground state.", "In our tests on crystals of molecules, so narrow a gap in r²SCAN+rVV10 was typically 25 to 40% narrower than HSE06's, which may itself be too narrow."]}, "run_times": {"this_property": ["Our DFT code, r²SCAN+rVV10 single point with Bader charges (44 atoms, 108 k-points): 34 s on 16 vCPUs (AMD EPYC)."]}}